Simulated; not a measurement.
{"formula": "CsPdTe", "space_group": "C2/m", "property": "relaxed structure and formation energy", "method": {"name": "r²SCAN+rVV10", "program": "dft"}, "notes": ["The values with spin–orbit coupling rest on a further run, with no atom moved. All the others leave it out.", "The hull is built from a list of measured and predicted phases of these elements, in the same method. Most of those were relaxed by a learned potential and then loosely by DFT, which in a few left the potential's cell as it was.", "In our tests the cohesive energies of 22 transition metals missed by 0.4 eV per atom on average, and a compound carries its elements' errors in proportion.", "The states at the Fermi level are averaged over about 0.1 eV.", "The formation energy is relative to bcc Cs, fcc Pd (ferromagnetic in r²SCAN+rVV10, unlike the real metal; the moments lower that metal by about 10 meV per Pd atom) and trigonal Te."], "values": {"formation_energy_eV_per_atom": -0.807, "energy_above_hull_meV_per_atom": 16, "cohesive_energy_eV_per_atom": 3.38, "band_gap_eV": 0.0, "states_at_fermi_level_per_eV_per_atom": 0.32, "unenhanced_sommerfeld_coefficient_mJ_per_K2_per_mol_of_atoms": 0.75, "density_g_per_cm3": 5.77, "volume_Å3_per_atom": 35.21, "magnetic_order": "none", "formation_energy_with_spin_orbit_eV_per_atom": -0.8, "band_gap_with_spin_orbit_eV": 0.0, "states_at_fermi_level_with_spin_orbit_per_eV_per_atom": 0.33, "dimensions_of_bonding": 3, "is_polar": false, "nearest_neighbours_Å": {"Pd–Te": 2.6, "Cs–Pd": 3.43}, "neighbours": {"Cs": "5 Pd (1 at 3.43 and 4 at 3.89 to 4.22 Å), 7 Te at 3.92 to 4.27 Å and 1 Cs at 4.18 Å", "Pd": "3 Te (2 at 2.60 and 1 at 2.68 Å), 2 Pd at 2.78 Å and 4 Cs (1 at 3.43, 1 at 3.89 and 2 at 4.00 Å)", "Te": "3 Pd (2 at 2.60 and 1 at 2.68 Å) and 7 Cs at 3.92 to 4.27 Å"}, "lowest_mixture_of_other_formulas": [{"formula": "Cs2PdTe2", "space_group": "Immm", "share_of_atoms": 0.625, "formation_energy_eV_per_atom": -0.978, "structure_is_by_analogy": true}, {"formula": "Pd5Te", "space_group": "C2/m", "share_of_atoms": 0.25, "formation_energy_eV_per_atom": -0.218, "structure_is_by_analogy": true}, {"formula": "Cs2Te", "space_group": "Pnma", "share_of_atoms": 0.125, "formation_energy_eV_per_atom": -1.257, "structure_is_from": "the Materials Project"}], "energy_above_that_mixture_meV_per_atom": 16}, "structure": {"cell": {"a": 14.124, "b": 4.632, "c": 6.77, "beta": 107.48}, "sites": [["Cs", "4i", 0.1046, 1, 0.2935], ["Pd", "4i", 0.2085, 1, 0.8954], ["Te", "4i", 0.3731, 1, 0.2206]], "relaxed_in": "r²SCAN+rVV10", "before_relaxation": {"source": "a calculated one from the Open Quantum Materials Database", "space_group": "P-1", "cell": {"a": 4.691, "b": 6.979, "c": 7.416, "alpha": 106.18, "beta": 106.4, "gamma": 92.46}, "sites": [["Cs", "2i", 0.0803, 0.2986, 0.2093], ["Pd", "2i", 0.2066, 0.8971, 0.4162], ["Te", "2i", 0.3711, 0.2222, 0.7413]]}}, "notes_on_the_results": {"notes": ["DFT reaches this structure both by itself and after a learned potential has taken the relaxation's first steps. No distortion of lower symmetry was looked for, except any that an order of spins or orbitals brings, so the crystal may be unstable against one.", "The crystal's relaxation began in space group P-1 with 6 atoms in the primitive cell, and ended within 0.03 Å of the higher symmetry of space group C2/m.", "Through its 3 Te, Pd shares edges with 2 Pd, and corners with 2 Pd (Pd–Te–Pd 126°). That count leaves out Cs.", "Another structure of this formula, one from OQMD in space group P-1, is level with the crystal, and has nearly the same volume.", "No lower state came from starting with parallel spins."], "on_the_method": {"known_error": "On compounds with a large volume per atom in our tests, it missed measured formation enthalpies by 0.06 eV per atom and volumes by 1.7% on average. Its competing phases and elements may have used any of our builds. Put on one zero, their energies agreed within 0.13 meV per atom in nine of ten, but about one magnetic run in fifty ended in another state."}}, "run_times": {"relaxation_and_ground_state": ["The learned potential PET-MAD, first guess at the structure, which DFT may not use (6 atoms): 14 s on 4 vCPUs (Intel Xeon).", "r²SCAN+rVV10 single point, 2 runs (6 atoms, 45 k-points, spin-polarised): 16 to 31 s each on 4 vCPUs (AMD EPYC).", "r²SCAN+rVV10 single point, 3 runs (6 atoms, 168 k-points, light settings): from 6 s to 10 s (spin-polarised) on 16 vCPUs (Intel Xeon), summing to 25 s.", "r²SCAN+rVV10 relaxation, 4 runs (6 atoms): from 10 s (80 k-points, 4 steps) to 37 s (200 k-points, 15 steps) on 16 vCPUs (AMD EPYC), summing to 1.8 min.", "r²SCAN+rVV10 single point with band energies (6 atoms, 210 k-points, bands at 514 k-points): 17 s on 16 vCPUs (Intel Xeon).", "r²SCAN+rVV10 single point with density of states (6 atoms, 112 k-points, 896-point k-mesh for the density of states): 13 s on 16 vCPUs (AMD EPYC).", "r²SCAN+rVV10+SOC single point with density of states (6 atoms, 112 k-points, 896-point k-mesh for the density of states): 36 s on 16 vCPUs (AMD EPYC).", "Together these used 57 vCPU-minutes."]}}